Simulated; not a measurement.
{"defect": "interstitial C", "place": "4.5 Å into the amorphous InGaZn₄O₇ from interface 2, amorphous InGaZn₄O₇ over amorphous HfO₂", "stack": "amorphous HfO₂ on amorphous InGaZn₄O₇", "series": ["interstitial C in a stack of amorphous HfO₂ on amorphous InGaZn₄O₇, by its depth at interface 2, amorphous InGaZn₄O₇ over amorphous HfO₂"], "model": "The clean cell has 263 atoms and is 11.0 × 11.0 Å in the plane. It repeats 14 Å of amorphous InGaZn₄O₇ and 12 Å of amorphous HfO₂, with no vacuum. The periodic stack has 14 Å of amorphous InGaZn₄O₇ and 12 Å of amorphous HfO₂, with two abrupt interfaces and no hydrogen. Both glasses were melted and quenched together, with walls to keep their cations from mixing, on the learned potential NEP89, and then annealed on the learned potential PET-MAD, while a restraint kept the layers from polarising along the normal. This one was chosen from 10 that r²SCAN relaxed, by their energies, gaps, built-in fields and odd coordinations. r²SCAN aged it by keeping whichever of 560 local disturbances lowered it, and relaxed its atoms and its period at a fixed area. It is one model of many possible local structures.", "method": "Plane-wave PAW DFT in our DFT code, with waves that fade out about a cutoff of 510 eV and end at 561, the one k-point (¼, ¼, ¼) and 0.01 eV of Gaussian smearing. The meta-GGA r²SCAN and the screened hybrid HSE06 each relaxed all the atoms, at a fixed lattice. The learned potential PET-MAD, which knows no charge, relaxed 124 starts near this site and proposed 32 forms. Rough neutral single points, and then the relaxed states' orbitals, suggested which charges could be stable with the Fermi level between about -0.3 and 2.7 eV on HSE06's scale below. No charge past ±4 was tried, nor past ±2 in a cell that differs from the clean one only by an O atom or an added H. r²SCAN relaxed the likeliest forms, and some that were built by rule, with the charge +4, +3, +2 or 0. In each charge that it held, it also relaxed any new form among the lowest two that another learned potential found from those forms and 32 or more distortions. That search had two rounds, whose starts and forms are counted together, repeats included. The second had more and other distortions, and handed up to twice as many forms to r²SCAN. In the end, in the model of the images, one Gaussian and its dipole were replaced, unless that gave a lower energy, by three Gaussian charges of either sign, at the defect's centre and 4 Å above and below it, which add up to its own and are fitted to the far atoms' potential. The forms were then ranked again. HSE06 relaxed the lowest of them and further starts, with the charge +4, +3 or +2. Each charge's lowest state was then solved again, in every functional, with a free spin and a search for lower electronic states. A charge counts only if it stays at the defect. Its periodic images are removed by this study's own solution of Komsa and Pasquarello's model, with a Gaussian charge and a fitted dipole between layers of calculated permittivity, lined up at the far atoms. As a check, HSE06 relaxed each state again in a cell of twice the area, without that search. A layer's band edges are calculated apart, in the same functional on a k-mesh, and lined up by the potential at its inner atoms. They are the bulk material's, and lack a thin layer's confinement, though a monolayer's are those of the lone sheet. A crystal's have r²SCAN's shift from spin–orbit coupling, which nothing else has, and a glass's lie in the tails of its bands. No energy has vibrations or temperature.", "known_errors": "Against 10 measured levels of dangling bonds at Si and SiC under SiO₂, HSE06 was 0.58 eV off on average (28% of the gap). That failed our check, as it did no better between like cases than predicting no change. On Si its +1/0 levels were on average 0.31 eV too low (28%), and its 0/−1 levels 0.13 eV too high (12%). On SiC those of a C adatom over a second-layer C, which may not be the measured centre, were 2.01 eV too high (62%). Against 46 measured levels of main-group defects in bulk crystals, placed in the middle of such stacks' channels, HSE06 gave a value for 43, and was 0.13 eV off on average (7% of the gap). That missed our marks, but beat predicting no change between like cases. Against 24 measured levels of transition metals placed likewise, HSE06 was 0.18 eV off on average (13% of the gap). That passed our check. Against 9 measured levels in insulators, which are less surely assigned, HSE06 gave a value for 7, and was 0.54 eV off on average (8% of the insulator's calculated gap), mostly too low. That missed our marks, but beat predicting no change between like cases. Against 36 measured valence offsets at insulators, HSE06 was 0.73 eV off on average (36% of their size), mostly too low. That missed our marks, but beat predicting no change between like cases. HSE06's isotropic hyperfine couplings were a median of 22% from 9 measured ones. That missed our marks, but beat predicting no change between like cases. A 4×4 k-mesh moved r²SCAN's formation energies of seven defects by up to 0.03 eV (about 1%) in a stack on Si that is 12 Å wide, and a Si vacancy's by 0.18 eV (about 5%) in one of 11 Å. The search for forms had one round unless the method says two, and it can miss a lower one, above all in a glass. After one round, a harder search put some charge over 0.1 eV lower in r²SCAN in 18 of 70 random defects, by 0.55 eV on average (19% of those formation energies) and up to 1.3. After two, a third round did so in 8 of 50 others, by 0.47 eV on average (23% of those formation energies) and up to 1.0. A state with fewer than two unpaired electrons had our DFT code's light search for lower electronic states, and its standard one lowered none of 180 such states. In 139 defects, VASP's r²SCAN levels on the same structures differed by 0.02 eV on average (0.8% of the first layer's HSE06 gap).", "notes": ["In HSE06 these atoms have left their sites in the clean stack, by up to 2.7 Å: in charge +3, O93. The energies and levels of such a charge include that rearrangement.", "In charge +4 the atoms ended in different forms in HSE06 and r²SCAN, so part of their difference is one of structure.", "In HSE06's charge +3 the added atom has pushed one of the stack's own over 2 Å away. The place given is the added atom's, and the trap may lie several Å from it.", "A cell of twice the area moves HSE06's energy of charge +4 by +0.31 eV, so the values aren't converged to better than that.", "In HSE06's charge +3 the atoms that have moved or rebonded reach nearly or right across the cell, so that form may need its own periodic images. ", "A level within about 1 eV of an edge of amorphous InGaZn₄O₇ may be that of a carrier which the glass traps by itself, beside the defect.", "At a level outside the gap of amorphous InGaZn₄O₇, one of the two charges would in time give its carrier to those bands. It stays at the defect here, since this thin cell's gap is wider or its own atoms hold it."], "conventions": "Edges, levels and orbitals count from each functional's own valence edge of amorphous InGaZn₄O₇, where that layer comes nearest to the defect. A formation energy has the Fermi level there, and exchanges atoms with graphite. A solid element has its r²SCAN structure, a dense k-mesh, and no spin unless it's Cr, Mn, Fe, Co or Ni. Atoms keep their numbers in the clean stack. The near atoms' places count from the defect's centre, with z across the layers. Each is at its periodic image nearest that, so a bond may cross the cell's edge. An IAO charge is an atom's charge in our DFT code's intrinsic atomic orbitals. A distortion includes any shift of whole layers against each other, which so small a cell can exaggerate.", "band_edges_eV": {"HSE06": {"amorphous InGaZn₄O₇": {"valence": 0.0, "conduction": 2.47}, "amorphous HfO₂": {"valence": -0.03, "conduction": 5.52}}, "HISS": {"amorphous InGaZn₄O₇": {"valence": 0.0, "conduction": 3.4}, "amorphous HfO₂": {"valence": -0.05, "conduction": 6.31}}, "TASK": {"amorphous InGaZn₄O₇": {"valence": 0.0, "conduction": 2.25}, "amorphous HfO₂": {"valence": -0.2, "conduction": 5.11}}, "r²SCAN": {"amorphous InGaZn₄O₇": {"valence": 0.0, "conduction": 1.32}, "amorphous HfO₂": {"valence": -0.13, "conduction": 4.31}}}, "lowest held charges as the Fermi level rises through the gap of amorphous InGaZn₄O₇": {"HSE06": ["+4", "+2"], "HISS": ["+4", "+2"], "TASK": ["+4", "+2"], "r²SCAN": ["+4", "+2"]}, "charge_transition_levels": [{"charges": "+4/+3", "eV": {"HSE06": 2.53, "HISS": 3.12, "TASK": 1.72, "r²SCAN": 1.57}, "against amorphous InGaZn₄O₇": {"over the conduction edge": ["HSE06", "r²SCAN"], "in the gap": ["HISS", "TASK"]}, "in_HSE06": {"both_charges_can_be_the_lowest": false, "mass_weighted_distortion_angstrom_root_u": 11.6, "note": "The two charges differ in their bonds, so the distortion and any relaxation energy include that rebonding, which may have a barrier.", "from the edges of amorphous InGaZn₄O₇, eV": {"over_valence": 2.53, "under_conduction": -0.06}, "from the edges of amorphous HfO₂, eV": {"over_valence": 2.56, "under_conduction": 2.99}, "at the fixed atoms of charge +3": {"vertical_level_eV": 0.66, "relaxation_energy_eV": 1.87}}}, {"charges": "+4/+2", "eV": {"HSE06": 2.1, "HISS": 2.62, "TASK": 1.08, "r²SCAN": 1.07}, "against amorphous InGaZn₄O₇": {"in the gap": ["HSE06", "HISS", "TASK", "r²SCAN"]}, "in_HSE06": {"both_charges_can_be_the_lowest": true, "mass_weighted_distortion_angstrom_root_u": 22.3, "note": "The two charges differ in their bonds, so the distortion and any relaxation energy include that rebonding, which may have a barrier.", "from the edges of amorphous InGaZn₄O₇, eV": {"over_valence": 2.1, "under_conduction": 0.38}, "from the edges of amorphous HfO₂, eV": {"over_valence": 2.13, "under_conduction": 3.43}, "eV in a cell of twice the area": 2.0}}, {"charges": "+3/+2", "eV": {"HSE06": 1.66, "HISS": 2.13, "TASK": 0.44, "r²SCAN": 0.57}, "against amorphous InGaZn₄O₇": {"in the gap": ["HSE06", "HISS", "TASK", "r²SCAN"]}, "in_HSE06": {"both_charges_can_be_the_lowest": false, "mass_weighted_distortion_angstrom_root_u": 22.4, "note": "The two charges differ in their bonds, so the distortion and any relaxation energy include that rebonding, which may have a barrier.", "from the edges of amorphous InGaZn₄O₇, eV": {"over_valence": 1.66, "under_conduction": 0.82}, "from the edges of amorphous HfO₂, eV": {"over_valence": 1.69, "under_conduction": 3.87}}}], "U = E(q+1) + E(q−1) − 2E(q), in eV, by q": {"+3": {"HSE06": -0.88, "HISS": -0.99, "TASK": -1.28, "r²SCAN": -1.0}}, "charge_states": [{"charge": "+4", "formation_energy_eV": {"HSE06": -7.69, "HISS": -9.85, "r²SCAN": -3.67}, "in_HSE06": {"net_spin_moment_mu_B": 0, "atoms": [{"atom": "C264", "bonds_angstrom": {"O193": 1.246, "O93": 1.294, "O110": 1.298}, "bond_angles_degrees": [119.4, 119.7, 121.0], "iao_charge": 0.72}, {"atom": "Ga3", "bonds_angstrom": {"O130": 1.804, "O67": 1.805, "O204": 1.893, "O110": 1.94}, "bond_angles_degrees": [91.5, 108.1, 110.9, 111.2, 114.6, 119.5], "iao_charge": 1.04, "iao_charge_in_the_clean_stack": 1.01}, {"atom": "O193", "bonds_angstrom": {"C264": 1.246, "Zn51": 1.921}, "bond_angles_degrees": [111.0], "iao_charge": -0.64, "iao_charge_in_the_clean_stack": -1.21}, {"atom": "Ga9", "bonds_angstrom": {"O92": 1.809, "O91": 1.832, "O122": 1.865, "O83": 1.941}, "bond_angles_degrees": [91.3, 102.2, 102.4, 103.7, 122.4, 127.0], "iao_charge": 1.0, "iao_charge_in_the_clean_stack": 0.96}, {"atom": "O241", "bonds_angstrom": {"Zn32": 2.055, "Hf167": 2.083, "Hf169": 2.126}, "bond_angles_degrees": [94.0, 111.9, 136.5], "iao_charge": -0.93, "iao_charge_in_the_clean_stack": -0.92}, {"atom": "In15", "bonds_angstrom": {"O240": 2.103, "O123": 2.121, "O109": 2.137, "O83": 2.16, "O111": 2.21}, "iao_charge": 1.1, "iao_charge_in_the_clean_stack": 1.08}, {"atom": "O140", "bonds_angstrom": {"Zn43": 1.883, "Zn25": 2.117, "In22": 2.229, "Zn59": 2.258}, "bond_angles_degrees": [82.2, 85.0, 93.0, 109.6, 149.1, 153.4], "iao_charge": -1.22, "iao_charge_in_the_clean_stack": -1.12}, {"atom": "In21", "bonds_angstrom": {"O230": 2.068, "O100": 2.077, "O98": 2.132, "O240": 2.217, "O137": 2.222}, "iao_charge": 1.09, "iao_charge_in_the_clean_stack": 1.1}], "new_bonds_angstrom": {"Ga3–O67": 1.81, "Zn25–O140": 2.12, "Zn38–O209": 2.04, "Zn42–O244": 2.11, "Zn42–O253": 2.1, "Zn47–O118": 2.21, "Zn51–O188": 1.95, "Zn52–O226": 2.08, "Zn59–O122": 2.21, "Zn61–O134": 2.24, "Zn65–O252": 2.09, "O93–C264": 1.29, "O110–C264": 1.3, "Hf179–O198": 2.47, "O193–C264": 1.25}, "broken_bonds_angstrom": {"Ga3–O193": 3.15, "Ga9–O241": 2.71, "In15–O140": 3.55, "In21–O123": 2.73, "Zn25–O110": 2.68, "Zn38–O93": 3.47, "Zn42–O188": 2.58, "Zn42–O193": 3.92, "Zn43–O110": 2.37, "Zn47–O67": 2.37, "Zn51–O252": 3.18, "Zn52–O93": 2.33, "Zn61–O193": 2.79, "Zn65–O221": 3.31, "O119–Hf171": 3.05, "Hf148–O226": 3.17}, "largest_move_of_a_host_atom_angstrom": {"within 5 Å": 1.13, "beyond": 0.88}, "included_correction_for_periodic_images_eV": 1.13, "near_atoms_angstrom": {"O110": [-0.41, 0.16, 0.73], "C264": [-0.31, 0.93, -0.32], "O193": [0.16, 0.47, -1.37], "Ga3": [-2.06, -0.82, 0.46], "O93": [-0.72, 2.15, -0.24], "Zn25": [1.51, -1.32, 1.87], "O130": [-1.84, -1.91, -0.96], "Zn43": [0.27, 1.65, 2.45], "O204": [-3.0, 0.78, 0.08], "O103": [1.89, -2.52, 0.17], "Zn60": [3.07, 1.04, -0.27], "Zn61": [-0.78, -1.86, -2.61], "Zn51": [0.17, 1.8, -2.76], "O208": [3.18, -0.28, 1.13], "O140": [0.86, 0.08, 3.31], "Ga1": [-2.38, 2.38, 0.78], "O79": [-1.7, 2.08, 2.42], "O67": [-2.81, -1.7, 1.84], "Zn59": [-0.61, 0.65, 4.93], "In22": [1.81, -1.04, 4.99], "O100": [-3.57, 1.5, 4.46], "O123": [4.26, 0.82, 4.21], "O83": [1.3, 0.71, 5.98], "O109": [2.57, 3.69, 4.25], "In15": [2.97, 1.97, 5.45], "O122": [-1.09, -0.19, 6.92], "Ga9": [0.41, 0.59, 7.7], "O111": [2.01, 3.55, 6.66], "O230": [-4.38, -0.37, 6.59], "In21": [-4.88, 1.57, 6.07], "O92": [-0.15, 2.28, 8.01], "O240": [4.16, 1.42, 7.1], "O98": [5.05, 3.4, 5.81], "O137": [-3.35, 2.34, 7.47], "O91": [1.61, -0.37, 8.7], "O241": [-0.41, 0.8, 10.28], "Zn32": [-0.84, 2.8, 10.13], "Hf169": [1.58, 0.46, 10.95], "Hf167": [-2.33, 0.28, 10.92]}}, "change of HSE06's formation energy in a cell of twice the area, eV": 0.31, "higher_forms_without_the_electronic_search": {"HSE06": [{"eV_higher": 0.33, "net_spin_moment_mu_B": 0, "new_bonds_angstrom": {"Ga3–O67": 1.81, "Zn25–O140": 2.14, "Zn38–O209": 2.04, "Zn42–O244": 2.11, "Zn42–O253": 2.1, "Zn43–O93": 2.14, "Zn47–O118": 2.2, "Zn51–O188": 1.99, "Zn52–O226": 2.04, "Zn60–O93": 2.25, "Zn61–O134": 2.28, "Zn65–O252": 2.01, "O93–C264": 1.26, "O110–C264": 1.29, "Hf179–O198": 2.48, "O193–C264": 1.27}, "broken_bonds_angstrom": {"Ga1–O93": 3.65, "Ga3–O193": 2.77, "Ga9–O241": 2.75, "In15–O140": 3.5, "In21–O123": 2.67, "Zn25–O110": 2.35, "Zn38–O93": 4.76, "Zn42–O188": 2.56, "Zn42–O193": 3.53, "Zn43–O110": 2.76, "Zn47–O67": 2.37, "Zn51–O252": 3.37, "Zn52–O93": 2.57, "Zn61–O193": 2.44, "Zn65–O221": 3.06, "O119–Hf171": 3.1, "Hf148–O226": 3.35}}], "r²SCAN": [{"eV_higher": 0.19, "net_spin_moment_mu_B": 0, "new_bonds_angstrom": {"Zn25–O140": 2.13, "Zn38–O209": 2.05, "Zn42–O244": 2.13, "Zn42–O253": 2.12, "Zn43–O93": 2.14, "Zn47–O118": 2.2, "Zn51–O188": 1.99, "Zn52–O226": 2.05, "Zn60–O93": 2.23, "Zn61–O134": 2.25, "Zn65–O252": 2.02, "O93–C264": 1.26, "O110–C264": 1.3, "Hf179–O198": 2.5, "O193–C264": 1.27}, "broken_bonds_angstrom": {"Ga1–O93": 3.64, "Ga3–O193": 2.77, "Ga9–O241": 2.69, "In15–O140": 3.49, "In21–O123": 2.57, "Zn25–O110": 2.31, "Zn38–O93": 4.75, "Zn42–O188": 2.55, "Zn42–O193": 3.51, "Zn43–O110": 2.77, "Zn51–O252": 3.39, "Zn52–O93": 2.61, "Zn61–O193": 2.43, "Zn65–O221": 3.03, "O119–Hf171": 3.07, "Hf148–O226": 3.33}}, {"eV_higher": 0.26, "net_spin_moment_mu_B": 0, "new_bonds_angstrom": {"Ga1–O106": 2.1, "Ga3–O203": 1.92, "Ga3–O246": 1.82, "In12–O93": 2.26, "Zn38–O209": 2.06, "Zn42–O253": 2.2, "Zn44–O134": 2.06, "Zn51–O188": 2.14, "Zn52–O226": 2.2, "Zn56–O93": 2.3, "O110–C264": 1.25, "Hf179–O198": 2.48, "O193–C264": 1.29, "O204–C264": 1.34}, "broken_bonds_angstrom": {"Ga3–O110": 3.57, "Ga3–O193": 3.8, "Ga3–O204": 4.14, "In14–O143": 2.57, "In16–O246": 3.49, "Zn25–O110": 3.52, "Zn38–O93": 3.25, "Zn42–O193": 2.43, "Zn44–O246": 3.52, "Zn47–O67": 2.84, "Zn48–O106": 2.82, "Zn52–O203": 3.89, "Zn61–O193": 2.39, "O119–Hf171": 3.08}}, {"eV_higher": 0.69, "net_spin_moment_mu_B": 0, "new_bonds_angstrom": {"Ga3–O246": 1.86, "Zn25–O140": 2.15, "Zn38–O209": 2.03, "Zn42–O244": 2.17, "Zn42–O253": 2.15, "Zn44–O134": 2.21, "Zn51–O188": 2.0, "Zn52–O226": 2.08, "Zn65–O252": 2.14, "O93–C264": 1.4, "O110–C264": 1.39, "Hf179–O198": 2.45, "O193–C264": 1.34, "O204–C264": 1.5}, "broken_bonds_angstrom": {"Ga3–O193": 3.22, "Ga3–O204": 3.1, "Ga9–O241": 2.7, "In15–O140": 3.56, "In16–O246": 3.25, "Zn25–O110": 3.02, "Zn38–O93": 3.27, "Zn42–O188": 2.53, "Zn42–O193": 2.66, "Zn44–O246": 2.55, "Zn51–O252": 3.28, "Zn65–O221": 3.08, "O119–Hf171": 3.12, "Hf148–O226": 3.08}}]}}, {"charge": "+3", "formation_energy_eV": {"HSE06": -5.16, "HISS": -6.73, "r²SCAN": -2.1}, "in_HSE06": {"net_spin_moment_mu_B": 1, "atoms": [{"atom": "C264", "bonds_angstrom": {"O93": 1.258, "O193": 1.269, "O110": 1.293}, "bond_angles_degrees": [117.3, 120.0, 122.6], "iao_charge": 0.73}, {"atom": "Ga1", "bonds_angstrom": {"O79": 1.865, "O221": 1.913, "O204": 1.937}, "bond_angles_degrees": [100.0, 112.7, 116.6], "iao_charge": 0.68, "iao_charge_in_the_clean_stack": 1.02}, {"atom": "O93", "bonds_angstrom": {"C264": 1.258, "Zn43": 2.155, "Zn60": 2.235}, "bond_angles_degrees": [107.8, 111.7, 117.9], "iao_charge": -0.72, "iao_charge_in_the_clean_stack": -1.14}, {"atom": "Ga3", "bonds_angstrom": {"O130": 1.818, "O67": 1.822, "O204": 1.875, "O110": 1.879}, "bond_angles_degrees": [101.1, 103.5, 110.4, 110.4, 111.5, 119.0], "iao_charge": 1.03, "iao_charge_in_the_clean_stack": 1.01}, {"atom": "O193", "bonds_angstrom": {"C264": 1.269, "Zn51": 1.935}, "bond_angles_degrees": [116.4], "iao_charge": -0.7, "iao_charge_in_the_clean_stack": -1.21}, {"atom": "Ga9", "bonds_angstrom": {"O92": 1.815, "O91": 1.843, "O122": 1.848, "O83": 1.928}, "bond_angles_degrees": [94.2, 102.4, 102.6, 104.4, 122.1, 125.2], "iao_charge": 1.0, "iao_charge_in_the_clean_stack": 0.96}, {"atom": "O241", "bonds_angstrom": {"Zn32": 2.052, "Hf167": 2.078, "Hf169": 2.116}, "bond_angles_degrees": [94.6, 111.8, 137.5], "iao_charge": -0.93, "iao_charge_in_the_clean_stack": -0.92}, {"atom": "In15", "bonds_angstrom": {"O240": 2.101, "O123": 2.133, "O109": 2.144, "O83": 2.163, "O111": 2.209}, "iao_charge": 1.1, "iao_charge_in_the_clean_stack": 1.08}], "new_bonds_angstrom": {"Ga3–O67": 1.82, "Zn25–O140": 2.15, "Zn38–O209": 2.07, "Zn42–O244": 2.12, "Zn42–O253": 2.12, "Zn43–O93": 2.15, "Zn47–O118": 2.29, "Zn51–O188": 1.99, "Zn52–O226": 2.05, "Zn60–O93": 2.23, "Zn61–O134": 2.28, "Zn65–O252": 2.03, "O93–C264": 1.26, "O110–C264": 1.29, "Hf179–O198": 2.45, "O193–C264": 1.27}, "broken_bonds_angstrom": {"Ga1–O93": 3.36, "Ga3–O193": 2.8, "Ga9–O241": 2.76, "In15–O140": 3.47, "Zn25–O110": 2.32, "Zn38–O93": 4.79, "Zn42–O188": 2.56, "Zn42–O193": 3.58, "Zn43–O110": 2.76, "Zn47–O67": 2.33, "Zn51–O252": 3.35, "Zn52–O93": 2.53, "Zn61–O193": 2.39, "Zn65–O221": 2.98, "O119–Hf171": 3.09, "Hf148–O226": 3.27}, "largest_move_of_a_host_atom_angstrom": {"within 5 Å": 2.67, "beyond": 0.74}, "hirshfeld_spins": {"Ga1": 0.46, "O79": 0.08, "O221": 0.07}, "hyperfine_couplings_MHz": [{"atom": "Ga1", "isotope": "Ga-69", "isotropic": 3259.0, "principal_values": [3184.1, 3185.0, 3408.0]}, {"atom": "O221", "isotope": "O-17", "isotropic": -94.2, "principal_values": [-116.4, -83.3, -83.0]}, {"atom": "O204", "isotope": "O-17", "isotropic": -99.5, "principal_values": [-113.6, -92.5, -92.3]}, {"atom": "O79", "isotope": "O-17", "isotropic": -64.0, "principal_values": [-89.8, -51.4, -50.8]}], "localised_orbitals": [{"eV": 1.17, "spin": "up", "filling": 1.0, "share_on_the_near_atoms": 0.67, "largest_shares": {"Ga1": 0.43, "O79": 0.09, "O221": 0.09, "O204": 0.07}}], "included_correction_for_periodic_images_eV": 0.67, "near_atoms_angstrom": {"C264": [0.13, 0.36, -0.23], "O110": [-0.28, -0.48, 0.67], "O193": [-0.25, 0.23, -1.43], "O93": [0.86, 1.31, 0.15], "Ga3": [-2.08, -0.9, 0.35], "Zn25": [1.53, -1.28, 1.88], "Zn43": [0.41, 1.69, 2.22], "O204": [-2.87, 0.77, 0.03], "O130": [-1.93, -2.08, -1.02], "Zn51": [0.13, 1.71, -2.62], "O103": [1.94, -2.5, 0.16], "Zn61": [-0.77, -1.81, -2.58], "Zn60": [3.06, 1.15, -0.2], "Ga1": [-2.24, 2.52, 0.58], "O208": [3.23, -0.25, 1.17], "O79": [-1.57, 2.12, 2.27], "O67": [-2.81, -1.71, 1.81], "O221": [-3.61, 3.86, 0.49], "O123": [4.37, 0.88, 4.25], "O83": [1.33, 0.73, 5.98], "O109": [2.61, 3.73, 4.23], "In15": [2.99, 2.0, 5.44], "O122": [-1.1, -0.19, 6.94], "Ga9": [0.4, 0.6, 7.67], "O111": [2.01, 3.58, 6.63], "O92": [-0.16, 2.3, 8.0], "O240": [4.17, 1.44, 7.09], "O91": [1.6, -0.34, 8.7], "O241": [-0.43, 0.81, 10.29], "Zn32": [-0.84, 2.81, 10.11], "Hf169": [1.56, 0.48, 10.94], "Hf167": [-2.34, 0.3, 10.91]}}, "higher_forms_without_the_electronic_search": {"r²SCAN": [{"eV_higher": 0.45, "net_spin_moment_mu_B": 1, "new_bonds_angstrom": {"Zn38–O209": 2.06, "Zn42–O244": 2.14, "Zn42–O253": 2.13, "Zn51–O188": 1.96, "Zn52–O226": 2.12, "Zn65–O252": 2.06, "O93–C264": 1.37, "O110–C264": 1.37, "Hf179–O198": 2.49, "O193–C264": 1.31}, "broken_bonds_angstrom": {"Ga3–O193": 2.88, "Zn25–O110": 2.43, "Zn38–O93": 3.64, "Zn42–O188": 2.54, "Zn42–O193": 3.77, "Zn43–O110": 2.36, "Zn51–O252": 3.26, "Zn60–O222": 2.63, "Zn61–O193": 2.34, "Zn65–O221": 3.36, "Hf148–O226": 3.11}}]}}, {"charge": "+2", "formation_energy_eV": {"HSE06": -3.5, "HISS": -4.6, "r²SCAN": -1.53}, "in_HSE06": {"net_spin_moment_mu_B": 0, "atoms": [{"atom": "C264", "bonds_angstrom": {"O193": 1.266, "O110": 1.268, "Ga3": 1.996}, "bond_angles_degrees": [109.5, 120.1, 130.3], "iao_charge": 0.33}, {"atom": "Ga3", "bonds_angstrom": {"O67": 1.849, "O130": 1.862, "O204": 1.907, "C264": 1.996}, "bond_angles_degrees": [96.9, 98.2, 104.8, 106.9, 116.8, 134.1], "iao_charge": 0.83, "iao_charge_in_the_clean_stack": 1.01}, {"atom": "O110", "bonds_angstrom": {"C264": 1.268, "Zn43": 2.112}, "bond_angles_degrees": [125.2], "iao_charge": -0.68, "iao_charge_in_the_clean_stack": -1.14}, {"atom": "O193", "bonds_angstrom": {"C264": 1.266, "Zn51": 2.019}, "bond_angles_degrees": [123.4], "iao_charge": -0.67, "iao_charge_in_the_clean_stack": -1.21}, {"atom": "Zn25", "bonds_angstrom": {"O103": 2.003, "O208": 2.042, "O87": 2.056, "O246": 2.078}, "bond_angles_degrees": [82.8, 86.8, 88.4, 91.8, 119.8, 169.8], "iao_charge": 1.51, "iao_charge_in_the_clean_stack": 1.5}, {"atom": "Zn42", "bonds_angstrom": {"O198": 1.85, "O259": 1.976, "O253": 2.14, "O188": 2.148}, "bond_angles_degrees": [76.3, 76.8, 86.8, 102.3, 104.8, 167.7], "iao_charge": 1.48, "iao_charge_in_the_clean_stack": 1.48}, {"atom": "Zn51", "bonds_angstrom": {"O197": 1.967, "O193": 2.019, "O226": 2.059, "O188": 2.071, "O93": 2.171}, "iao_charge": 1.5, "iao_charge_in_the_clean_stack": 1.48}, {"atom": "O252", "bonds_angstrom": {"Zn60": 1.955, "Zn52": 2.001, "Zn65": 2.102, "In18": 2.216}, "bond_angles_degrees": [86.7, 98.6, 113.2, 114.5, 118.7, 120.3], "iao_charge": -1.22, "iao_charge_in_the_clean_stack": -1.24}], "new_bonds_angstrom": {"Ga3–O67": 1.85, "Ga3–C264": 2.0, "Zn42–O253": 2.14, "Zn51–O93": 2.17, "Zn51–O188": 2.07, "Zn59–O122": 2.22, "Zn65–O252": 2.1, "O110–C264": 1.27, "Hf180–O214": 2.47, "O193–C264": 1.27}, "broken_bonds_angstrom": {"Ga3–O110": 2.98, "Ga3–O193": 2.7, "Zn25–O110": 2.32, "Zn42–O193": 3.92, "Zn51–O252": 2.96, "Zn65–O221": 3.31}, "largest_move_of_a_host_atom_angstrom": {"within 5 Å": 1.12, "beyond": 0.84}, "localised_orbitals": [{"eV": 4.67, "spin": "both", "filling": 0.0, "share_on_the_near_atoms": 0.47, "largest_shares": {"C264": 0.23, "O110": 0.07, "O193": 0.06}}], "included_correction_for_periodic_images_eV": 0.33, "near_atoms_angstrom": {"C264": [0.0, 0.0, 0.0], "O193": [0.23, 0.03, -1.24], "O110": [0.85, 0.47, 0.82], "Ga3": [-1.81, -0.77, 0.32], "Zn25": [1.82, -1.43, 1.73], "O130": [-1.76, -2.05, -1.03], "Zn51": [0.2, 1.72, -2.34], "O204": [-2.84, 0.8, -0.02], "O93": [-0.82, 2.76, -0.73], "Zn43": [0.38, 1.7, 2.47], "Zn61": [-0.68, -1.6, -2.61], "Zn60": [2.99, 1.0, -0.25], "Ga1": [-2.14, 2.46, 0.53], "O103": [2.1, -2.58, 0.11], "O79": [-1.6, 2.0, 2.28], "O67": [-2.64, -1.56, 1.77], "O208": [3.43, -0.32, 1.14], "O246": [0.42, -2.84, 2.34], "Zn52": [0.85, 3.68, -0.18], "O252": [2.51, 2.8, -0.85], "O197": [1.74, 1.56, -3.56], "O188": [-0.68, 1.26, -4.16], "O259": [-2.02, -0.9, -3.88], "Zn42": [-2.74, 0.92, -3.64], "O226": [0.17, 3.65, -3.06], "O87": [2.73, -1.93, 3.5], "O198": [-3.27, 2.6, -3.05], "In18": [2.93, 3.14, -3.0], "Zn65": [4.36, 3.41, -0.07], "O253": [-2.79, 1.06, -5.77]}}, "change of HSE06's formation energy in a cell of twice the area, eV": 0.12, "higher_forms_without_the_electronic_search": {"r²SCAN": [{"eV_higher": 0.15, "net_spin_moment_mu_B": 0, "new_bonds_angstrom": {"Zn42–O253": 2.14, "Zn43–O74": 2.03, "Zn43–O208": 2.02, "Zn51–O188": 2.0, "Zn60–C264": 2.03, "Zn65–O252": 2.04, "O110–C264": 1.3, "Hf180–O214": 2.6, "O193–C264": 1.28}, "broken_bonds_angstrom": {"Ga3–O193": 2.37, "In13–O208": 2.64, "Zn42–O193": 3.54, "Zn43–O79": 4.26, "Zn43–O110": 3.24, "Zn51–O252": 3.14, "Zn60–O222": 3.1, "Zn61–O193": 2.49, "Zn65–O221": 3.31}}, {"eV_higher": 0.19, "net_spin_moment_mu_B": 0, "new_bonds_angstrom": {"Zn38–O209": 2.21, "Zn42–O244": 2.26, "Zn42–O253": 2.15, "Zn51–O93": 2.05, "Zn51–O188": 2.03, "Zn59–O122": 2.22, "Zn60–C264": 2.05, "Zn61–O134": 2.28, "Zn65–O252": 2.04, "O110–C264": 1.33, "Hf179–O198": 2.51, "Hf180–O214": 2.48, "O193–C264": 1.26}, "broken_bonds_angstrom": {"Ga3–O193": 2.43, "Zn38–O93": 2.79, "Zn42–O193": 3.74, "Zn43–O110": 2.53, "Zn51–O252": 3.19, "Zn60–O222": 3.13, "Zn61–O193": 2.47, "Zn65–O221": 3.31}}, {"eV_higher": 0.63, "net_spin_moment_mu_B": 0, "new_bonds_angstrom": {"Zn42–O253": 2.16, "Zn43–C264": 2.09, "Zn51–O93": 2.18, "Zn51–O188": 2.06, "Zn61–O134": 2.21, "Zn65–O252": 2.11, "O110–C264": 1.35, "Hf180–O214": 2.41, "O193–C264": 1.25}, "broken_bonds_angstrom": {"Ga3–O193": 2.78, "Zn42–O193": 4.12, "Zn43–O110": 2.52, "Zn51–O252": 3.0, "Zn61–O193": 3.1, "Zn65–O221": 3.18}}, {"eV_higher": 0.68, "net_spin_moment_mu_B": 0, "new_bonds_angstrom": {"Ga1–O110": 2.2, "Ga3–O246": 1.84, "Ga3–C264": 2.0, "In12–O93": 2.28, "Zn38–O209": 2.08, "Zn44–O134": 2.1, "Zn52–O226": 2.19, "Zn56–O93": 2.13, "O110–C264": 1.38, "Hf179–O198": 2.45, "O193–C264": 1.41, "O204–C264": 1.49}, "broken_bonds_angstrom": {"Ga3–O110": 2.84, "Ga3–O193": 2.82, "Ga3–O204": 2.92, "In16–O246": 3.94, "In19–O87": 2.52, "Zn25–O110": 3.88, "Zn38–O93": 3.31, "Zn44–O246": 3.59, "Zn52–O203": 3.91, "O119–Hf171": 3.06}}, {"eV_higher": 0.91, "net_spin_moment_mu_B": 0, "new_bonds_angstrom": {"Ga4–O86": 2.27, "Zn38–O209": 2.07, "Zn42–O244": 2.13, "Zn42–O253": 2.15, "Zn51–O188": 1.97, "Zn52–O226": 2.18, "Zn60–C264": 2.08, "Zn65–O252": 1.99, "O93–C264": 1.48, "O110–C264": 1.45, "Hf179–O198": 2.46, "O193–C264": 1.39}, "broken_bonds_angstrom": {"Ga3–O193": 2.53, "Zn38–O93": 3.79, "Zn42–O188": 2.56, "Zn42–O193": 3.59, "Zn43–O110": 2.33, "Zn51–O252": 3.32, "Zn60–O222": 3.29, "Zn65–O221": 3.47, "Hf148–O226": 3.06}}]}}], "charges_tried_and_not_held": {"r²SCAN": {"0": "an electron lay in the stack's own empty states, wholly or in part"}}, "agreement_of_the_functionals": {"formation_energies_of_one_sign": "3 of 3"}, "run_times": ["r²SCAN relaxation in our DFT code (263 atoms): 108 s on 16 vCPUs (AMD EPYC).", "search of the defect's forms with the learned potential PET-MAD, 2 runs (264 atoms): 594 to 782 s each on 16 vCPUs (Intel Xeon).", "r²SCAN single point with a search for lower states in our DFT code (263 atoms): 173 s on 32 vCPUs (AMD EPYC).", "r²SCAN rough single points on the proposed forms in our DFT code, 8 runs (264 atoms): 217 to 336 s each on 16 vCPUs (AMD EPYC 9755, Intel Xeon 6975P-C).", "r²SCAN relaxation in our DFT code, 24 runs (263 to 264 atoms): 16 to 38 s each on one H100.", "relaxations with a learned potential, and not DFT, 6 runs (264 atoms): 5 to 34 s each on one shared H100.", "r²SCAN single point with a search for lower states in our DFT code, 4 runs (264 atoms): 19 to 28 s each on one H100.", "HSE06 relaxation in our DFT code, 2 runs (263 to 526 atoms): 42 to 44 s each on one H200.", "HSE06 single point with a search for lower states in our DFT code (263 atoms): 1,211 s on 32 vCPUs (AMD EPYC).", "HSE06 relaxation in our DFT code, 8 runs (264 to 527 atoms): 24 to 234 s each on one H100.", "HSE06 single point with a search for lower states in our DFT code, 4 runs (264 atoms): 64 to 116 s each on one H100.", "HISS single point with a search for lower states in our DFT code, 3 runs (264 atoms): 83 to 106 s each on one H100.", "HISS single point with a search for lower states in our DFT code (263 atoms): 1,617 s on 32 vCPUs (AMD EPYC).", "TASK single point with a search for lower states in our DFT code, 3 runs (264 atoms): 19 to 22 s each on one H100.", "TASK single point with a search for lower states in our DFT code (263 atoms): 174 s on 32 vCPUs (AMD EPYC)."]}